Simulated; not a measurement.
{"formula": "Cu2MnTe2", "space_group": "F-43m", "property": "refractive index and optical absorption", "method": {"name": "r²SCAN by independent particles, moved to HSE06's gap, without excitons, local fields, phonons or spin–orbit coupling", "program": "dft", "known_error": "We have no test on magnets, and in our tests on 54 other crystals with direct gaps over 1.2 eV, it missed the refractive index measured below the gap by 3% on average."}, "notes": ["In a magnet one shift for all transitions is crude, and those within an ion's own shell, which colour many such crystals, are missing. Its magnetic order, with its orbitals, has less symmetry than the given structure, and so adds to any difference between polarisations. Domains, or warmth, would average that part out. If p, d or f levels of Te form a band edge, spin–orbit coupling mixes them, which can brighten a weak or forbidden transition, though not one that parity forbids.", "Spin–orbit coupling, which is left out, narrows the band gap by an estimated 0.17 eV, and may move the onsets by as much.", "The onsets share the error of HSE06's gap. In our tests on 44 magnetic insulators of 3d metals, HSE06 missed the measured gap, mostly an edge of absorption, by 0.7 eV on average, and was usually too wide.", "The remaining notes are on the crystal's structure and ground state.", "With spin–orbit coupling a gap in r²SCAN is usually too narrow, so it needn't be nearer the real one than the gap without.", "r²SCAN can choose the wrong magnetic order, or give one to a crystal that really has none."], "caution": "Some of these results are doubtful; see the notes after them.", "values": {"refractive_index_at_long_wavelengths": 3.38, "electronic_permittivity": 11.4, "refractive_index_at_589_nm": 3.81, "abbe_number": null, "onset_of_direct_absorption_at_1_per_μm_eV": 1.55, "onset_above_band_gap_eV": 0.03, "onset_of_direct_absorption_at_10_per_μm_eV": 1.79, "direct_absorption_at_589_nm_per_μm": 24, "efficiency_of_an_ideal_solar_cell_0.5_μm_thick_by_direct_absorption_percent": 30.8}, "structure": {"cell": {"a": 12.035}, "sites": [["Cu", "4a", 0, 0, 0], ["Cu", "4c", 0.25, 0.25, 0.25], ["Cu", "24f", 0.2484, 0, 0], ["Mn", "16e", 0.6259, 0.6259, 0.6259], ["Te", "16e", 0.3729, 0.3729, 0.3729], ["Te", "16e", 0.8711, 0.8711, 0.8711]], "relaxed_in": "r²SCAN", "starting_structure": "a calculated one from the Materials Project"}, "ground_state": {"method": "r²SCAN", "program": "dft", "energy_above_hull_meV_per_atom": 39, "magnetic_order": "antiferromagnetic"}, "notes_on_the_results": {"notes": ["Every transition is moved up by 0.71 eV, which makes the least direct gap 1.52 eV, as in HSE06. That is also its band gap.", "The transition across r²SCAN's least direct gap is weak: its Kane energy 2|p|²/m is 0.66 eV, as a mean over polarisations. Several states lie at each end, and the Kane energy is summed over those at one end. The first transition at that point whose mean Kane energy is 1 eV or more lies 0.33 eV higher.", "The polarisations' onsets lie close together: their spread, from where one reaches 1 per μm to where all do, is 0.05 eV.", "Up to 9 eV, the mean ε₂, smoothed by 0.1 eV, has peaks of 11 at 4.3 eV and 11 at 5.9 eV.", "Light of 589 nm lies above the direct gap, so the index there is the real part of a complex one, which we haven't tested and which can change fast with the wavelength. The mean index doesn't rise from 656 nm to 486, where it is 4.24 and 3.62, so it has no Abbe number.", "Sunlight (AM1.5G) offers 28.4 mA/cm² above the band gap of 1.52 eV, of which a film 500 nm thick on a mirror, with no reflection at its front, absorbs 27.5. With only the radiative loss of a perfect absorber with that gap, a film's efficiency would be 30.8%.", "The order of its spins splits polarisations that the given structure makes alike, so the spread of the onsets is unsure, and the birefringence may owe something to that order.", "The remaining notes are on the crystal's structure and ground state.", "In its magnetic order, a distortion strains the crystal by up to 0.3% and shifts atoms by up to 0.01 Å, which is averaged out in the structure that is given.", "The ground state's band edges weren't searched for again with spin–orbit coupling, so its gap with that may be too wide.", "Without a U, the gap in r²SCAN of a compound with moments on an open d shell can be several times too narrow."]}, "run_times": {"this_property": ["HSE06 single point with band energies (40 atoms, 4 k-points, bands at 6 k-points, spin-polarised): 3.6 min on 32 vCPUs (AMD EPYC).", "r²SCAN single point with independent-particle optics (40 atoms, 54 k-points, 543 bands, k·p interpolation between the k-points, spin-polarised): 7.2 min on 16 vCPUs (AMD EPYC).", "r²SCAN single point with independent-particle optics (40 atoms, 54 k-points, 1 k-point for the optics, 97 empty bands, spin-polarised): 23 s on one H100 GPU.", "Together these used 3.8 vCPU-hours and 23 s of an H100."]}}